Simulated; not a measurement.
{"material": "amorphous Al₀.₇Si₀.₃O₁.₂N₀.₃ on GaN", "family": "amorphous insulators on GaN and silicon carbide", "design": {"channel": "GaN", "host": "Al", "guest": "Si", "share": 0.3, "nitrogen": 0.2}, "what": "one periodic stack of amorphous Al₀.₇Si₀.₃O₁.₂N₀.₃ and GaN(0001), with two interfaces", "formula": "Al37Ga120H18N137O71Si16", "method": "Quenched from the melt with the learned potential PET-MAD, and partly relaxed in r²SCAN with the channel's inner planes held. The barriers use this stack's line-up, HSE06 edges for the channel, and dielectric-dependent PBE0 edges for the vibrating glass. The channel is two mirrored halves, whose backs are capped with hydrogen and face each other across a gap.", "check_against_measurements": {"summary": "Barriers for holes were compared with 18 photoemission values from three groups, mostly of simple oxides on GaN. A change of insulator within one group's values was 0.63 eV off, against 1.03 eV for predicting no change, but among the metal oxides alone it was hardly better than predicting no change. Barriers for electrons failed the same check (1.6 eV off, no better than no change), and oxynitrides, the interface's own dipole and the other properties are unchecked.", "properties": {"barrier for holes": {"bar": "missed, with an error in a change of 0.63 eV, where 0.5 was allowed and predicting no change gives 1.03", "least_change_taken_as_resolved": "0.65 eV"}}, "failed": {"barrier for electrons": "an error in a change of 1.63 eV, against a bar of 0.50 and 1.60 for predicting no change"}}, "known_limit": "Against 12 measured cases on GaN and SiC, ten of this method's conduction edges were within about 0.8 eV, as often high as low. MgO's was about 3 eV too low, and that of an oxide of Al and Ti 1.5 eV too high. So a change in the barrier for electrons between insulators was no better than predicting none.", "caveats": ["By our own rule, a cell is partly crystallised if its cations' strongest Bragg peak is over half a perfect crystal's. Glassy ones have 0.15 to 0.4 of it, and some lie between.", "The hybrid's gaps of these glasses can miss those of real films by about 2 eV either way. Silica's is 9.9 eV against a measured 8.9 (Afanas'ev and Stesmans, 2000), and MgO's barriers on GaN are 2.3 eV for holes and 0.1 for electrons, against a measured 1.2 and 2.8 (Supardan and colleagues, 2019)."], "against_photoemission": "This very pair wasn't compared. In the check's Al₂O₃ on GaN, the insulator's conduction edge over the channel's valence edge is 0.13 eV above the median of 3 series of measurements (whose values span 0.8 eV), and the barrier for holes is within 0.1 eV of the median of 2 series of measurements (whose values span 0.8 eV). Nitrogen moves the valence edge, and this design may miss by another amount.", "quench_ps": 13.8, "partly_crystallised": false, "strongest_bragg_peak_of_the_cations": 0.316, "barriers_ev": {"electrons": 2.123, "holes": 1.183}, "r2scan_gap_at_one_k_point_ev": 1.406, "largest_force_left_ev_angstrom": 0.088, "structure_from_learned_potential": {"lattice_angstrom": [[9.567, 5.524, 0.0], [-9.567, 5.524, 0.0], [0.0, 0.0, 47.529]], "sites_fractional": [["Ga", 0.0036, 0.5026, 0.5874], ["Ga", 0.1687, 0.8344, 0.5903], ["Ga", 0.9974, 0.0031, 0.5913], ["Ga", 0.1677, 0.3383, 0.5903], ["Ga", 0.3353, 0.6688, 0.5878], ["Ga", 0.3246, 0.158, 0.5925], ["Ga", 0.4917, 0.483, 0.5938], ["Ga", 0.663, 0.8293, 0.5888], ["Ga", 0.5018, 0.0036, 0.5907], ["Ga", 0.6689, 0.3381, 0.5879], ["Ga", 0.8383, 0.6689, 0.5909], ["Ga", 0.8294, 0.163, 0.5906], ["N", 0.1669, 0.6673, 0.5751], ["N", 0.3343, 0.9971, 0.5763], ["N", 0.1649, 0.1711, 0.5776], ["N", 0.3359, 0.4988, 0.5769], ["N", 0.5014, 0.8363, 0.5757], ["N", 0.4947, 0.3234, 0.5763], ["N", 0.663, 0.6577, 0.5796], ["N", 0.8296, 0.9979, 0.5764], ["N", 0.6685, 0.169, 0.5764], ["N", 0.8384, 0.5051, 0.5758], ["N", 0.0009, 0.8371, 0.5774], ["N", 0.9981, 0.3306, 0.5776], ["Ga", 0.167, 0.6676, 0.5348], ["Ga", 0.3338, 0.0, 0.5359], ["Ga", 0.1671, 0.1672, 0.5363], ["Ga", 0.3343, 0.4994, 0.5358], ["Ga", 0.5003, 0.8346, 0.5352], ["Ga", 0.4982, 0.3316, 0.5359], ["Ga", 0.6656, 0.6643, 0.5367], ["Ga", 0.8334, 1.0, 0.5356], ["Ga", 0.6665, 0.1663, 0.5355], ["Ga", 0.834, 0.501, 0.5349], ["Ga", 0.0004, 0.8341, 0.5361], ["Ga", 0.9998, 0.3322, 0.5356], ["N", 0.0, 0.5, 0.5222], ["N", 0.1667, 0.8333, 0.5222], ["N", 0.0, 0.0, 0.5222], ["N", 0.1667, 0.3333, 0.5222], ["N", 0.3333, 0.6667, 0.5222], ["N", 0.3333, 0.1667, 0.5222], ["N", 0.5, 0.5, 0.5222], ["N", 0.6667, 0.8333, 0.5222], ["N", 0.5, 0.0, 0.5222], ["N", 0.6667, 0.3333, 0.5222], ["N", 0.8333, 0.6667, 0.5222], ["N", 0.8333, 0.1667, 0.5222], ["Ga", 0.0, 0.5, 0.481], ["Ga", 0.1667, 0.8333, 0.481], ["Ga", 0.0, 0.0, 0.481], ["Ga", 0.1667, 0.3333, 0.481], ["Ga", 0.3333, 0.6667, 0.481], ["Ga", 0.3333, 0.1667, 0.481], ["Ga", 0.5, 0.5, 0.481], ["Ga", 0.6667, 0.8333, 0.481], ["Ga", 0.5, 0.0, 0.481], ["Ga", 0.6667, 0.3333, 0.481], ["Ga", 0.8333, 0.6667, 0.481], ["Ga", 0.8333, 0.1667, 0.481], ["N", 0.1667, 0.6667, 0.4676], ["N", 0.3333, 1.0, 0.4676], ["N", 0.1667, 0.1667, 0.4676], ["N", 0.3333, 0.5, 0.4676], ["N", 0.5, 0.8333, 0.4676], ["N", 0.5, 0.3333, 0.4676], ["N", 0.6667, 0.6667, 0.4676], ["N", 0.8333, 1.0, 0.4676], ["N", 0.6667, 0.1667, 0.4676], ["N", 0.8333, 0.5, 0.4676], ["N", 0.0, 0.8333, 0.4676], ["N", 1.0, 0.3333, 0.4676], ["Ga", 0.1667, 0.6667, 0.4264], ["Ga", 0.3333, 1.0, 0.4264], ["Ga", 0.1667, 0.1667, 0.4264], ["Ga", 0.3333, 0.5, 0.4264], ["Ga", 0.5, 0.8333, 0.4264], ["Ga", 0.5, 0.3333, 0.4264], ["Ga", 0.6667, 0.6667, 0.4264], ["Ga", 0.8333, 1.0, 0.4264], ["Ga", 0.6667, 0.1667, 0.4264], ["Ga", 0.8333, 0.5, 0.4264], ["Ga", 0.0, 0.8333, 0.4264], ["Ga", 1.0, 0.3333, 0.4264], ["N", 0.0, 0.5, 0.4129], ["N", 0.1667, 0.8333, 0.4129], ["N", 0.0, 0.0, 0.4129], ["N", 0.1667, 0.3333, 0.4129], ["N", 0.3333, 0.6667, 0.4129], ["N", 0.3333, 0.1667, 0.4129], ["N", 0.5, 0.5, 0.4129], ["N", 0.6667, 0.8333, 0.4129], ["N", 0.5, 0.0, 0.4129], ["N", 0.6667, 0.3333, 0.4129], ["N", 0.8333, 0.6667, 0.4129], ["N", 0.8333, 0.1667, 0.4129], ["Ga", 0.0, 0.5, 0.3717], ["Ga", 0.1667, 0.8333, 0.3717], ["Ga", 0.0, 0.0, 0.3717], ["Ga", 0.1667, 0.3333, 0.3717], ["Ga", 0.3333, 0.6667, 0.3717], ["Ga", 0.3333, 0.1667, 0.3717], ["Ga", 0.5, 0.5, 0.3717], ["Ga", 0.6667, 0.8333, 0.3717], ["Ga", 0.5, 0.0, 0.3717], ["Ga", 0.6667, 0.3333, 0.3717], ["Ga", 0.8333, 0.6667, 0.3717], ["Ga", 0.8333, 0.1667, 0.3717], ["N", 0.1667, 0.6667, 0.3583], ["N", 0.3333, 1.0, 0.3583], ["N", 0.1667, 0.1667, 0.3583], ["N", 0.3333, 0.5, 0.3583], ["N", 0.5, 0.8333, 0.3583], ["N", 0.5, 0.3333, 0.3583], ["N", 0.6667, 0.6667, 0.3583], ["N", 0.8333, 1.0, 0.3583], ["N", 0.6667, 0.1667, 0.3583], ["N", 0.8333, 0.5, 0.3583], ["N", 0.0, 0.8333, 0.3583], ["N", 1.0, 0.3333, 0.3583], ["H", 0.3333, 1.0, 0.3368], ["H", 0.1667, 0.1667, 0.3368], ["H", 0.3333, 0.5, 0.3368], ["H", 0.5, 0.8333, 0.3368], ["H", 0.6667, 0.6667, 0.3368], ["H", 0.6667, 0.1667, 0.3368], ["H", 0.8333, 0.5, 0.3368], ["H", 0.0, 0.8333, 0.3368], ["H", 1.0, 0.3333, 0.3368], ["Ga", 0.0016, 0.4982, 0.9983], ["Ga", 0.1737, 0.8376, 0.0009], ["Ga", 0.002, 0.9985, 0.0013], ["Ga", 0.1638, 0.334, 0.0011], ["Ga", 0.3394, 0.6802, 0.9998], ["Ga", 0.3347, 0.1696, 0.0013], ["Ga", 0.5096, 0.5072, 0.0004], ["Ga", 0.6743, 0.8367, 0.9997], ["Ga", 0.5068, 0.0095, 0.0003], ["Ga", 0.6676, 0.3377, 1.0], ["Ga", 0.8422, 0.6702, 0.9999], ["Ga", 0.8344, 0.1703, 0.0025], ["N", 0.1668, 0.667, 0.0131], ["N", 0.337, 0.0046, 0.0142], ["N", 0.168, 0.1696, 0.0138], ["N", 0.3371, 0.5057, 0.0106], ["N", 0.5096, 0.8418, 0.0136], ["N", 0.5006, 0.3376, 0.0136], ["N", 0.6744, 0.6706, 0.0142], ["N", 0.838, 0.0031, 0.0135], ["N", 0.6689, 0.1737, 0.0154], ["N", 0.8369, 0.5006, 0.0129], ["N", 0.0064, 0.836, 0.0145], ["N", 0.002, 0.3359, 0.0148], ["Ga", 0.1659, 0.6661, 0.0543], ["Ga", 0.3339, 0.0003, 0.055], ["Ga", 0.1667, 0.1668, 0.0549], ["Ga", 0.3342, 0.5012, 0.0539], ["Ga", 0.5019, 0.835, 0.0545], ["Ga", 0.5007, 0.334, 0.0547], ["Ga", 0.6683, 0.6676, 0.0548], ["Ga", 0.8336, 1.0, 0.0547], ["Ga", 0.6664, 0.1675, 0.0553], ["Ga", 0.8341, 0.4998, 0.0541], ["Ga", 0.0007, 0.8332, 0.055], ["Ga", 0.0, 0.3341, 0.0552], ["N", 0.0, 0.5, 0.0681], ["N", 0.1667, 0.8333, 0.0681], ["N", 0.0, 0.0, 0.0681], ["N", 0.1667, 0.3333, 0.0681], ["N", 0.3333, 0.6667, 0.0681], ["N", 0.3333, 0.1667, 0.0681], ["N", 0.5, 0.5, 0.0681], ["N", 0.6667, 0.8333, 0.0681], ["N", 0.5, 0.0, 0.0681], ["N", 0.6667, 0.3333, 0.0681], ["N", 0.8333, 0.6667, 0.0681], ["N", 0.8333, 0.1667, 0.0681], ["Ga", 0.0, 0.5, 0.1093], ["Ga", 0.1667, 0.8333, 0.1093], ["Ga", 0.0, 0.0, 0.1093], ["Ga", 0.1667, 0.3333, 0.1093], ["Ga", 0.3333, 0.6667, 0.1093], ["Ga", 0.3333, 0.1667, 0.1093], ["Ga", 0.5, 0.5, 0.1093], ["Ga", 0.6667, 0.8333, 0.1093], ["Ga", 0.5, 0.0, 0.1093], ["Ga", 0.6667, 0.3333, 0.1093], ["Ga", 0.8333, 0.6667, 0.1093], ["Ga", 0.8333, 0.1667, 0.1093], ["N", 0.1667, 0.6667, 0.1228], ["N", 0.3333, 1.0, 0.1228], ["N", 0.1667, 0.1667, 0.1228], ["N", 0.3333, 0.5, 0.1228], ["N", 0.5, 0.8333, 0.1228], ["N", 0.5, 0.3333, 0.1228], ["N", 0.6667, 0.6667, 0.1228], ["N", 0.8333, 1.0, 0.1228], ["N", 0.6667, 0.1667, 0.1228], ["N", 0.8333, 0.5, 0.1228], ["N", 0.0, 0.8333, 0.1228], ["N", 1.0, 0.3333, 0.1228], ["Ga", 0.1667, 0.6667, 0.1639], ["Ga", 0.3333, 1.0, 0.1639], ["Ga", 0.1667, 0.1667, 0.1639], ["Ga", 0.3333, 0.5, 0.1639], ["Ga", 0.5, 0.8333, 0.1639], ["Ga", 0.5, 0.3333, 0.1639], ["Ga", 0.6667, 0.6667, 0.1639], ["Ga", 0.8333, 1.0, 0.1639], ["Ga", 0.6667, 0.1667, 0.1639], ["Ga", 0.8333, 0.5, 0.1639], ["Ga", 0.0, 0.8333, 0.1639], ["Ga", 1.0, 0.3333, 0.1639], ["N", 0.0, 0.5, 0.1774], ["N", 0.1667, 0.8333, 0.1774], ["N", 0.0, 0.0, 0.1774], ["N", 0.1667, 0.3333, 0.1774], ["N", 0.3333, 0.6667, 0.1774], ["N", 0.3333, 0.1667, 0.1774], ["N", 0.5, 0.5, 0.1774], ["N", 0.6667, 0.8333, 0.1774], ["N", 0.5, 0.0, 0.1774], ["N", 0.6667, 0.3333, 0.1774], ["N", 0.8333, 0.6667, 0.1774], ["N", 0.8333, 0.1667, 0.1774], ["Ga", 0.0, 0.5, 0.2186], ["Ga", 0.1667, 0.8333, 0.2186], ["Ga", 0.0, 0.0, 0.2186], ["Ga", 0.1667, 0.3333, 0.2186], ["Ga", 0.3333, 0.6667, 0.2186], ["Ga", 0.3333, 0.1667, 0.2186], ["Ga", 0.5, 0.5, 0.2186], ["Ga", 0.6667, 0.8333, 0.2186], ["Ga", 0.5, 0.0, 0.2186], ["Ga", 0.6667, 0.3333, 0.2186], ["Ga", 0.8333, 0.6667, 0.2186], ["Ga", 0.8333, 0.1667, 0.2186], ["N", 0.1667, 0.6667, 0.232], ["N", 0.3333, 1.0, 0.232], ["N", 0.1667, 0.1667, 0.232], ["N", 0.3333, 0.5, 0.232], ["N", 0.5, 0.8333, 0.232], ["N", 0.5, 0.3333, 0.232], ["N", 0.6667, 0.6667, 0.232], ["N", 0.8333, 1.0, 0.232], ["N", 0.6667, 0.1667, 0.232], ["N", 0.8333, 0.5, 0.232], ["N", 0.0, 0.8333, 0.232], ["N", 1.0, 0.3333, 0.232], ["H", 0.3333, 1.0, 0.2535], ["H", 0.1667, 0.1667, 0.2535], ["H", 0.3333, 0.5, 0.2535], ["H", 0.5, 0.8333, 0.2535], ["H", 0.6667, 0.6667, 0.2535], ["H", 0.6667, 0.1667, 0.2535], ["H", 0.8333, 0.5, 0.2535], ["H", 0.0, 0.8333, 0.2535], ["H", 1.0, 0.3333, 0.2535], ["O", 0.7585, 0.946, 0.6785], ["Al", 0.0909, 0.6167, 0.6985], ["O", 0.9863, 0.5361, 0.8248], ["O", 0.3207, 0.1896, 0.9616], ["Al", 0.1532, 0.1555, 0.9482], ["O", 0.704, 0.8199, 0.9619], ["Al", 0.5501, 0.2564, 0.8249], ["N", 0.4928, 0.1278, 0.7423], ["N", 0.8893, 0.6788, 0.8667], ["Al", 0.86, 0.3344, 0.704], ["N", 0.6503, 0.3239, 0.9593], ["Al", 0.511, 0.4205, 0.7652], ["O", 0.6432, 0.4774, 0.6743], ["O", 0.6756, 0.5686, 0.7654], ["O", 0.5168, 0.213, 0.6621], ["N", 0.4539, 0.4006, 0.6308], ["Al", 0.6282, 0.0843, 0.7383], ["N", 0.4814, 0.7546, 0.7743], ["O", 0.0537, 0.8348, 0.9123], ["Al", 0.4319, 0.1063, 0.7785], ["O", 0.7148, 0.636, 0.9196], ["Al", 0.312, 0.7681, 0.8791], ["Si", 0.1975, 0.2782, 0.7706], ["O", 0.1997, 0.5774, 0.6753], ["O", 0.4061, 0.9361, 0.8629], ["Al", 0.4844, 0.3679, 0.8793], ["Al", 0.6743, 0.1924, 0.6441], ["Al", 0.3717, 0.1824, 0.7298], ["O", 0.4786, 0.7877, 0.6766], ["Si", 0.0716, 0.3866, 0.9409], ["N", 0.5091, 0.0503, 0.9611], ["O", 0.0246, 0.5014, 0.6286], ["Si", 0.3554, 0.5312, 0.8501], ["Al", 0.8672, 0.3837, 0.8058], ["O", 0.0837, 0.2076, 0.8581], ["Al", 0.3518, 0.659, 0.9316], ["O", 0.7262, 0.3805, 0.826], ["Si", 0.5714, 0.3705, 0.6477], ["O", 0.8442, 0.3736, 0.8774], ["O", 0.2736, 0.9167, 0.7723], ["O", 0.4791, 0.2219, 0.8607], ["Al", 0.539, 0.5013, 0.6986], ["O", 0.3481, 0.4504, 0.7667], ["O", 0.0606, 0.2597, 0.7549], ["O", 0.654, 0.1046, 0.8718], ["O", 0.5966, 0.9152, 0.7229], ["Al", 0.3676, 0.6155, 0.693], ["N", 0.7, 0.3636, 0.6272], ["O", 0.1855, 0.1924, 0.6685], ["Si", 0.3339, 0.5954, 0.7611], ["Si", 0.6762, 0.1815, 0.9517], ["Al", 0.8659, 0.4835, 0.6467], ["O", 0.3744, 0.4657, 0.6826], ["Si", 0.1839, 0.9173, 0.6951], ["Si", 0.6297, 0.6867, 0.942], ["O", 0.1455, 0.7908, 0.6282], ["Si", 0.6242, 0.8396, 0.6959], ["Al", 0.8089, 0.9907, 0.6431], ["Al", 0.8222, 0.493, 0.8552], ["O", 0.8486, 0.0992, 0.8859], ["Al", 0.027, 0.8331, 0.9484], ["O", 0.8464, 0.358, 0.7703], ["Al", 0.0659, 0.2723, 0.8275], ["O", 0.1862, 0.3972, 0.6327], ["N", 0.5166, 0.0801, 0.8112], ["N", 0.0652, 0.9009, 0.6702], ["O", 0.1937, 0.8638, 0.9612], ["Al", 0.0367, 0.1882, 0.8918], ["O", 0.5791, 0.6773, 0.704], ["O", 0.368, 0.6588, 0.8688], ["O", 0.4883, 0.2879, 0.7918], ["O", 0.5097, 0.6786, 0.923], ["O", 0.8032, 0.1705, 0.9649], ["O", 0.3226, 0.7926, 0.8194], ["Si", 0.032, 0.753, 0.884], ["O", 0.3997, 0.0598, 0.9145], ["O", 0.5698, 0.5381, 0.9616], ["O", 0.9596, 0.7825, 0.7648], ["O", 0.1337, 0.7764, 0.7161], ["O", 0.6974, 0.1952, 0.9181], ["O", 0.9842, 0.627, 0.6709], ["O", 0.4835, 0.3751, 0.7268], ["Al", 0.732, 0.6722, 0.8804], ["O", 0.1381, 0.1537, 0.9133], ["Al", 0.3822, 0.0468, 0.6486], ["N", 0.5124, 0.0105, 0.6319], ["O", 0.8872, 0.6819, 0.9626], ["Al", 0.4947, 0.0965, 0.8826], ["O", 0.2778, 0.1986, 0.7586], ["O", 0.6506, 0.8489, 0.6278], ["O", 0.8718, 0.6577, 0.6308], ["N", 0.6144, 0.9171, 0.8299], ["O", 0.0326, 0.9889, 0.9625], ["O", 0.3178, 0.6124, 0.7275], ["O", 0.2026, 0.0172, 0.7221], ["Al", 0.7158, 0.0837, 0.8069], ["Si", 0.1866, 0.5466, 0.6402], ["Al", 0.7089, 0.9623, 0.8657], ["O", 0.9771, 0.2954, 0.9137], ["O", 0.0129, 0.4631, 0.9608], ["Al", 0.1238, 0.866, 0.7496], ["O", 0.5131, 0.344, 0.9159], ["O", 0.1972, 0.4699, 0.8344], ["O", 0.368, 0.4187, 0.8691], ["O", 0.3272, 0.9544, 0.6804], ["Si", 0.121, 0.0537, 0.6484], ["N", 0.9732, 0.0119, 0.6302], ["O", 0.993, 0.476, 0.7177], ["Al", 0.1587, 0.5887, 0.8163], ["O", 0.767, 0.8237, 0.7433], ["O", 0.4739, 0.5944, 0.8258], ["N", 0.205, 0.604, 0.7789], ["O", 0.3561, 0.7424, 0.9635], ["Si", 0.4655, 0.9333, 0.8311], ["O", 0.1713, 0.2499, 0.8031], ["N", 0.7154, 0.0521, 0.7695], ["Al", 0.5809, 0.7515, 0.8095], ["Al", 0.4864, 0.8326, 0.6399], ["Al", 0.8875, 0.229, 0.7616], ["Al", 0.6532, 0.4685, 0.9384], ["Si", 0.0181, 0.7592, 0.6487], ["O", 0.8007, 0.1434, 0.6306], ["O", 0.1445, 0.7209, 0.8718], ["O", 0.7965, 0.1922, 0.7242], ["Si", 0.805, 0.2257, 0.8916], ["O", 0.8094, 0.3262, 0.6697], ["O", 0.6497, 0.4951, 0.8683], ["O", 0.113, 0.2849, 0.9622], ["O", 0.7084, 0.8123, 0.8749], ["N", 0.3318, 0.6777, 0.6269], ["Si", 0.7925, 0.7359, 0.7676], ["N", 0.2598, 0.077, 0.6283], ["O", 0.3403, 0.7955, 0.9145], ["O", 0.7432, 0.7874, 0.796], ["Al", 0.4558, 0.1957, 0.9402], ["Al", 0.3268, 0.7922, 0.7817], ["Al", 0.2993, 0.354, 0.6529], ["O", 0.2194, 0.4934, 0.9276], ["Al", 0.6541, 0.8752, 0.7564], ["Al", 0.3561, 0.9022, 0.9436], ["N", 0.8905, 0.2306, 0.8144]]}, "structure_after_r2scan": {"lattice_angstrom": [[9.567, 5.524, 0.0], [-9.567, 5.524, 0.0], [0.0, 0.0, 47.529]], "sites_fractional": [["Ga", 0.0014, 0.5005, 0.5873], ["Ga", 0.1658, 0.8329, 0.5907], ["Ga", 0.9938, 0.0008, 0.5915], ["Ga", 0.165, 0.336, 0.5901], ["Ga", 0.3325, 0.6663, 0.5878], ["Ga", 0.3209, 0.1553, 0.5927], ["Ga", 0.4882, 0.4799, 0.5937], ["Ga", 0.6604, 0.8269, 0.589], ["Ga", 0.4988, 0.0006, 0.5907], ["Ga", 0.6659, 0.3361, 0.5878], ["Ga", 0.8358, 0.6662, 0.5908], ["Ga", 0.8268, 0.1604, 0.5908], ["N", 0.1646, 0.6656, 0.5751], ["N", 0.3317, 0.9951, 0.5764], ["N", 0.162, 0.1686, 0.5775], ["N", 0.3336, 0.4966, 0.5768], ["N", 0.499, 0.834, 0.5758], ["N", 0.4922, 0.3214, 0.5762], ["N", 0.6609, 0.6557, 0.5796], ["N", 0.8266, 0.9958, 0.5763], ["N", 0.6661, 0.1668, 0.5766], ["N", 0.8361, 0.5028, 0.5757], ["N", 0.9983, 0.835, 0.5775], ["N", 0.9954, 0.3284, 0.5775], ["Ga", 0.1668, 0.6677, 0.5349], ["Ga", 0.3335, 0.9997, 0.5359], ["Ga", 0.1668, 0.167, 0.5363], ["Ga", 0.3341, 0.4992, 0.5358], ["Ga", 0.5, 0.8344, 0.5353], ["Ga", 0.4979, 0.3313, 0.5359], ["Ga", 0.6654, 0.664, 0.5368], ["Ga", 0.833, 0.9998, 0.5357], ["Ga", 0.6662, 0.1661, 0.5357], ["Ga", 0.8338, 0.5009, 0.535], ["Ga", 0.0002, 0.8339, 0.5363], ["Ga", 0.9994, 0.3318, 0.5357], ["N", 0.0, 0.5, 0.5222], ["N", 0.1667, 0.8333, 0.5222], ["N", 0.0, 0.0, 0.5222], ["N", 0.1667, 0.3333, 0.5222], ["N", 0.3333, 0.6667, 0.5222], ["N", 0.3333, 0.1667, 0.5222], ["N", 0.5, 0.5, 0.5222], ["N", 0.6667, 0.8333, 0.5222], ["N", 0.5, 0.0, 0.5222], ["N", 0.6667, 0.3333, 0.5222], ["N", 0.8333, 0.6667, 0.5222], ["N", 0.8333, 0.1667, 0.5222], ["Ga", 0.0, 0.5, 0.481], ["Ga", 0.1667, 0.8333, 0.481], ["Ga", 0.0, 0.0, 0.481], ["Ga", 0.1667, 0.3333, 0.481], ["Ga", 0.3333, 0.6667, 0.481], ["Ga", 0.3333, 0.1667, 0.481], ["Ga", 0.5, 0.5, 0.481], ["Ga", 0.6667, 0.8333, 0.481], ["Ga", 0.5, 0.0, 0.481], ["Ga", 0.6667, 0.3333, 0.481], ["Ga", 0.8333, 0.6667, 0.481], ["Ga", 0.8333, 0.1667, 0.481], ["N", 0.1667, 0.6667, 0.4676], ["N", 0.3333, 1.0, 0.4676], ["N", 0.1667, 0.1667, 0.4676], ["N", 0.3333, 0.5, 0.4676], ["N", 0.5, 0.8333, 0.4676], ["N", 0.5, 0.3333, 0.4676], ["N", 0.6667, 0.6667, 0.4676], ["N", 0.8333, 1.0, 0.4676], ["N", 0.6667, 0.1667, 0.4676], ["N", 0.8333, 0.5, 0.4676], ["N", 0.0, 0.8333, 0.4676], ["N", 1.0, 0.3333, 0.4676], ["Ga", 0.1667, 0.6667, 0.4264], ["Ga", 0.3333, 1.0, 0.4264], ["Ga", 0.1667, 0.1667, 0.4264], ["Ga", 0.3333, 0.5, 0.4264], ["Ga", 0.5, 0.8333, 0.4264], ["Ga", 0.5, 0.3333, 0.4264], ["Ga", 0.6667, 0.6667, 0.4264], ["Ga", 0.8333, 1.0, 0.4264], ["Ga", 0.6667, 0.1667, 0.4264], ["Ga", 0.8333, 0.5, 0.4264], ["Ga", 0.0, 0.8333, 0.4264], ["Ga", 1.0, 0.3333, 0.4264], ["N", 0.0, 0.5, 0.4129], ["N", 0.1667, 0.8333, 0.4129], ["N", 0.0, 0.0, 0.4129], ["N", 0.1667, 0.3333, 0.4129], ["N", 0.3333, 0.6667, 0.4129], ["N", 0.3333, 0.1667, 0.4129], ["N", 0.5, 0.5, 0.4129], ["N", 0.6667, 0.8333, 0.4129], ["N", 0.5, 0.0, 0.4129], ["N", 0.6667, 0.3333, 0.4129], ["N", 0.8333, 0.6667, 0.4129], ["N", 0.8333, 0.1667, 0.4129], ["Ga", 0.0, 0.5, 0.3717], ["Ga", 0.1667, 0.8333, 0.3717], ["Ga", 0.0, 0.0, 0.3717], ["Ga", 0.1667, 0.3333, 0.3717], ["Ga", 0.3333, 0.6667, 0.3717], ["Ga", 0.3333, 0.1667, 0.3717], ["Ga", 0.5, 0.5, 0.3717], ["Ga", 0.6667, 0.8333, 0.3717], ["Ga", 0.5, 0.0, 0.3717], ["Ga", 0.6667, 0.3333, 0.3717], ["Ga", 0.8333, 0.6667, 0.3717], ["Ga", 0.8333, 0.1667, 0.3717], ["N", 0.1667, 0.6667, 0.3583], ["N", 0.3333, 1.0, 0.3583], ["N", 0.1667, 0.1667, 0.3583], ["N", 0.3333, 0.5, 0.3583], ["N", 0.5, 0.8333, 0.3583], ["N", 0.5, 0.3333, 0.3583], ["N", 0.6667, 0.6667, 0.3583], ["N", 0.8333, 1.0, 0.3583], ["N", 0.6667, 0.1667, 0.3583], ["N", 0.8333, 0.5, 0.3583], ["N", 0.0, 0.8333, 0.3583], ["N", 1.0, 0.3333, 0.3583], ["H", 0.3333, 1.0, 0.3368], ["H", 0.1667, 0.1667, 0.3368], ["H", 0.3333, 0.5, 0.3368], ["H", 0.5, 0.8333, 0.3368], ["H", 0.6667, 0.6667, 0.3368], ["H", 0.6667, 0.1667, 0.3368], ["H", 0.8333, 0.5, 0.3368], ["H", 0.0, 0.8333, 0.3368], ["H", 1.0, 0.3333, 0.3368], ["Ga", 0.0016, 0.4977, 0.9982], ["Ga", 0.1725, 0.8369, 0.0007], ["Ga", 0.0014, 0.998, 0.0013], ["Ga", 0.1633, 0.3334, 0.001], ["Ga", 0.3386, 0.6801, 0.9997], ["Ga", 0.3331, 0.1694, 0.0009], ["Ga", 0.5088, 0.5066, 0.0003], ["Ga", 0.6735, 0.8359, 0.9996], ["Ga", 0.5051, 0.0092, 0.9998], ["Ga", 0.667, 0.3373, 0.9996], ["Ga", 0.841, 0.6692, 0.0], ["Ga", 0.8331, 0.1695, 0.0022], ["N", 0.1663, 0.667, 0.0131], ["N", 0.3358, 0.0044, 0.014], ["N", 0.1672, 0.1691, 0.0139], ["N", 0.3366, 0.5057, 0.0106], ["N", 0.5092, 0.8421, 0.0134], ["N", 0.4998, 0.337, 0.0134], ["N", 0.6734, 0.6698, 0.0142], ["N", 0.8373, 0.0026, 0.0134], ["N", 0.6676, 0.1731, 0.0151], ["N", 0.8366, 0.4998, 0.0129], ["N", 0.0059, 0.8356, 0.0145], ["N", 0.0012, 0.3348, 0.0147], ["Ga", 0.1657, 0.6662, 0.0542], ["Ga", 0.3338, 0.0004, 0.0548], ["Ga", 0.1666, 0.1668, 0.0549], ["Ga", 0.334, 0.5012, 0.0538], ["Ga", 0.502, 0.8353, 0.0543], ["Ga", 0.5005, 0.3338, 0.0546], ["Ga", 0.6682, 0.6675, 0.0547], ["Ga", 0.8335, 0.0, 0.0546], ["Ga", 0.6661, 0.1675, 0.0551], ["Ga", 0.834, 0.4996, 0.054], ["Ga", 0.0007, 0.8332, 0.055], ["Ga", 0.9998, 0.334, 0.055], ["N", 0.0, 0.5, 0.0681], ["N", 0.1667, 0.8333, 0.0681], ["N", 0.0, 0.0, 0.0681], ["N", 0.1667, 0.3333, 0.0681], ["N", 0.3333, 0.6667, 0.0681], ["N", 0.3333, 0.1667, 0.0681], ["N", 0.5, 0.5, 0.0681], ["N", 0.6667, 0.8333, 0.0681], ["N", 0.5, 0.0, 0.0681], ["N", 0.6667, 0.3333, 0.0681], ["N", 0.8333, 0.6667, 0.0681], ["N", 0.8333, 0.1667, 0.0681], ["Ga", 0.0, 0.5, 0.1093], ["Ga", 0.1667, 0.8333, 0.1093], ["Ga", 0.0, 0.0, 0.1093], ["Ga", 0.1667, 0.3333, 0.1093], ["Ga", 0.3333, 0.6667, 0.1093], ["Ga", 0.3333, 0.1667, 0.1093], ["Ga", 0.5, 0.5, 0.1093], ["Ga", 0.6667, 0.8333, 0.1093], ["Ga", 0.5, 0.0, 0.1093], ["Ga", 0.6667, 0.3333, 0.1093], ["Ga", 0.8333, 0.6667, 0.1093], ["Ga", 0.8333, 0.1667, 0.1093], ["N", 0.1667, 0.6667, 0.1228], ["N", 0.3333, 1.0, 0.1228], ["N", 0.1667, 0.1667, 0.1228], ["N", 0.3333, 0.5, 0.1228], ["N", 0.5, 0.8333, 0.1228], ["N", 0.5, 0.3333, 0.1228], ["N", 0.6667, 0.6667, 0.1228], ["N", 0.8333, 1.0, 0.1228], ["N", 0.6667, 0.1667, 0.1228], ["N", 0.8333, 0.5, 0.1228], ["N", 0.0, 0.8333, 0.1228], ["N", 1.0, 0.3333, 0.1228], ["Ga", 0.1667, 0.6667, 0.1639], ["Ga", 0.3333, 1.0, 0.1639], ["Ga", 0.1667, 0.1667, 0.1639], ["Ga", 0.3333, 0.5, 0.1639], ["Ga", 0.5, 0.8333, 0.1639], ["Ga", 0.5, 0.3333, 0.1639], ["Ga", 0.6667, 0.6667, 0.1639], ["Ga", 0.8333, 1.0, 0.1639], ["Ga", 0.6667, 0.1667, 0.1639], ["Ga", 0.8333, 0.5, 0.1639], ["Ga", 0.0, 0.8333, 0.1639], ["Ga", 1.0, 0.3333, 0.1639], ["N", 0.0, 0.5, 0.1774], ["N", 0.1667, 0.8333, 0.1774], ["N", 0.0, 0.0, 0.1774], ["N", 0.1667, 0.3333, 0.1774], ["N", 0.3333, 0.6667, 0.1774], ["N", 0.3333, 0.1667, 0.1774], ["N", 0.5, 0.5, 0.1774], ["N", 0.6667, 0.8333, 0.1774], ["N", 0.5, 0.0, 0.1774], ["N", 0.6667, 0.3333, 0.1774], ["N", 0.8333, 0.6667, 0.1774], ["N", 0.8333, 0.1667, 0.1774], ["Ga", 0.0, 0.5, 0.2186], ["Ga", 0.1667, 0.8333, 0.2186], ["Ga", 0.0, 0.0, 0.2186], ["Ga", 0.1667, 0.3333, 0.2186], ["Ga", 0.3333, 0.6667, 0.2186], ["Ga", 0.3333, 0.1667, 0.2186], ["Ga", 0.5, 0.5, 0.2186], ["Ga", 0.6667, 0.8333, 0.2186], ["Ga", 0.5, 0.0, 0.2186], ["Ga", 0.6667, 0.3333, 0.2186], ["Ga", 0.8333, 0.6667, 0.2186], ["Ga", 0.8333, 0.1667, 0.2186], ["N", 0.1667, 0.6667, 0.232], ["N", 0.3333, 1.0, 0.232], ["N", 0.1667, 0.1667, 0.232], ["N", 0.3333, 0.5, 0.232], ["N", 0.5, 0.8333, 0.232], ["N", 0.5, 0.3333, 0.232], ["N", 0.6667, 0.6667, 0.232], ["N", 0.8333, 1.0, 0.232], ["N", 0.6667, 0.1667, 0.232], ["N", 0.8333, 0.5, 0.232], ["N", 0.0, 0.8333, 0.232], ["N", 1.0, 0.3333, 0.232], ["H", 0.3333, 1.0, 0.2535], ["H", 0.1667, 0.1667, 0.2535], ["H", 0.3333, 0.5, 0.2535], ["H", 0.5, 0.8333, 0.2535], ["H", 0.6667, 0.6667, 0.2535], ["H", 0.6667, 0.1667, 0.2535], ["H", 0.8333, 0.5, 0.2535], ["H", 0.0, 0.8333, 0.2535], ["H", 1.0, 0.3333, 0.2535], ["O", 0.748, 0.9373, 0.6792], ["Al", 0.0851, 0.607, 0.6992], ["O", 0.9677, 0.5258, 0.8252], ["O", 0.3164, 0.1873, 0.9613], ["Al", 0.1485, 0.1525, 0.9475], ["O", 0.7022, 0.818, 0.9619], ["Al", 0.5297, 0.2496, 0.8242], ["N", 0.469, 0.1166, 0.7427], ["N", 0.8806, 0.6756, 0.8654], ["Al", 0.8452, 0.3275, 0.7037], ["N", 0.6479, 0.323, 0.9589], ["Al", 0.4864, 0.4113, 0.7648], ["O", 0.6304, 0.4696, 0.6749], ["O", 0.6506, 0.5625, 0.7635], ["O", 0.5082, 0.2068, 0.6618], ["N", 0.4458, 0.3924, 0.6304], ["Al", 0.6038, 0.0726, 0.7385], ["N", 0.4568, 0.7463, 0.7734], ["O", 0.0404, 0.823, 0.9124], ["Al", 0.4071, 0.0961, 0.7785], ["O", 0.7114, 0.632, 0.9191], ["Al", 0.2964, 0.7549, 0.8795], ["Si", 0.1732, 0.2687, 0.77], ["O", 0.1916, 0.5706, 0.6749], ["O", 0.3723, 0.9217, 0.862], ["Al", 0.4726, 0.3649, 0.8793], ["Al", 0.6664, 0.1861, 0.644], ["Al", 0.3491, 0.1718, 0.7298], ["O", 0.471, 0.783, 0.6767], ["Si", 0.0747, 0.3873, 0.9408], ["N", 0.5049, 0.0503, 0.9605], ["O", 0.0194, 0.4954, 0.6283], ["Si", 0.3407, 0.5236, 0.849], ["Al", 0.8483, 0.3698, 0.807], ["O", 0.0722, 0.2017, 0.8588], ["Al", 0.3546, 0.662, 0.9319], ["O", 0.7058, 0.3736, 0.8252], ["Si", 0.5641, 0.3647, 0.6478], ["O", 0.8203, 0.3639, 0.8763], ["O", 0.2479, 0.906, 0.7724], ["O", 0.4591, 0.2159, 0.8602], ["Al", 0.523, 0.4905, 0.6988], ["O", 0.3243, 0.4409, 0.7658], ["O", 0.0371, 0.2485, 0.7535], ["O", 0.6218, 0.0885, 0.8719], ["O", 0.5787, 0.9072, 0.7232], ["Al", 0.36, 0.6101, 0.6929], ["N", 0.6935, 0.3587, 0.6272], ["O", 0.1815, 0.1842, 0.6683], ["Si", 0.3104, 0.5868, 0.7602], ["Si", 0.6738, 0.1804, 0.9515], ["Al", 0.8611, 0.4767, 0.6465], ["O", 0.3623, 0.4582, 0.682], ["Si", 0.1713, 0.9081, 0.695], ["Si", 0.6293, 0.6849, 0.9419], ["O", 0.1382, 0.7821, 0.6282], ["Si", 0.6146, 0.8327, 0.6973], ["Al", 0.8015, 0.9849, 0.6439], ["Al", 0.8065, 0.4881, 0.8539], ["O", 0.8308, 0.0996, 0.8841], ["Al", 0.0227, 0.8306, 0.9485], ["O", 0.8331, 0.3488, 0.7714], ["Al", 0.0445, 0.2615, 0.8285], ["O", 0.1806, 0.3918, 0.6322], ["N", 0.4907, 0.0701, 0.8111], ["N", 0.0548, 0.8918, 0.6698], ["O", 0.1896, 0.8605, 0.9609], ["Al", 0.0217, 0.1858, 0.8924], ["O", 0.558, 0.6649, 0.7045], ["O", 0.3617, 0.6573, 0.8669], ["O", 0.4661, 0.2809, 0.7915], ["O", 0.5108, 0.6795, 0.9228], ["O", 0.7993, 0.1676, 0.9648], ["O", 0.2978, 0.7801, 0.8186], ["Si", 0.0154, 0.7336, 0.8851], ["O", 0.3841, 0.0531, 0.9146], ["O", 0.5672, 0.536, 0.9614], ["O", 0.9353, 0.7742, 0.7625], ["O", 0.1213, 0.7675, 0.7161], ["O", 0.6902, 0.1915, 0.918], ["O", 0.9781, 0.6183, 0.671], ["O", 0.4615, 0.3634, 0.7266], ["Al", 0.7237, 0.6698, 0.8798], ["O", 0.1213, 0.1417, 0.9128], ["Al", 0.374, 0.04, 0.6488], ["N", 0.5051, 0.0048, 0.6319], ["O", 0.8831, 0.6806, 0.9628], ["Al", 0.4611, 0.0821, 0.8812], ["O", 0.2537, 0.1885, 0.7583], ["O", 0.6448, 0.8446, 0.6279], ["O", 0.8659, 0.6502, 0.6306], ["N", 0.589, 0.9061, 0.8295], ["O", 0.0301, 0.9869, 0.9626], ["O", 0.2944, 0.6041, 0.7264], ["O", 0.1824, 0.0068, 0.7218], ["Al", 0.6956, 0.0746, 0.807], ["Si", 0.1813, 0.5413, 0.6401], ["Al", 0.6907, 0.9541, 0.8647], ["O", 0.9804, 0.2955, 0.9145], ["O", 0.0157, 0.4639, 0.9609], ["Al", 0.1031, 0.8566, 0.7488], ["O", 0.5059, 0.3392, 0.9156], ["O", 0.1815, 0.4627, 0.8341], ["O", 0.3553, 0.414, 0.8686], ["O", 0.3172, 0.9504, 0.6809], ["Si", 0.1133, 0.0457, 0.6483], ["N", 0.9662, 0.0081, 0.6303], ["O", 0.9798, 0.4651, 0.7177], ["Al", 0.1393, 0.578, 0.8157], ["O", 0.7462, 0.8182, 0.7396], ["O", 0.4565, 0.5828, 0.824], ["N", 0.1817, 0.5933, 0.7782], ["O", 0.3562, 0.7443, 0.9635], ["Si", 0.4392, 0.9217, 0.8306], ["O", 0.1445, 0.2413, 0.8024], ["N", 0.6975, 0.0465, 0.7695], ["Al", 0.5532, 0.7425, 0.808], ["Al", 0.4809, 0.8271, 0.6403], ["Al", 0.8652, 0.2196, 0.7594], ["Al", 0.6467, 0.4636, 0.9378], ["Si", 0.0111, 0.7501, 0.6488], ["O", 0.7931, 0.1371, 0.6306], ["O", 0.1214, 0.6851, 0.8765], ["O", 0.7711, 0.1854, 0.7239], ["Si", 0.7719, 0.212, 0.8886], ["O", 0.8017, 0.3194, 0.6692], ["O", 0.6368, 0.4927, 0.8678], ["O", 0.1156, 0.2855, 0.9622], ["O", 0.7007, 0.81, 0.8738], ["N", 0.3273, 0.6723, 0.6269], ["Si", 0.7692, 0.729, 0.7641], ["N", 0.2507, 0.0665, 0.6278], ["O", 0.3431, 0.7966, 0.9141], ["O", 0.7138, 0.7899, 0.7908], ["Al", 0.4515, 0.191, 0.9402], ["Al", 0.3019, 0.7817, 0.7809], ["Al", 0.2909, 0.3466, 0.6526], ["O", 0.2238, 0.4963, 0.928], ["Al", 0.6385, 0.8678, 0.7575], ["Al", 0.3518, 0.9013, 0.9431], ["N", 0.864, 0.2164, 0.8184]]}, "definitions": "The barrier for holes is the channel's valence edge less the insulator's, and that for electrons is the insulator's conduction edge less the channel's. By our own rule, the glass's valence edge passes over one filled level for every 20 anions, which in oxides usually puts it 0.2 to 0.7 eV under the highest, and with nitrogen can put it further. Its conduction edge passes over up to as many empty levels that are spread over fewer than ten atoms.", "run_times": ["r²SCAN and HSE06 on the channel's crystal (4 atoms): 11 s on 16 vCPUs (Intel Xeon).", "melt, quench and vibrations of the glass with PET-MAD, 6 runs (125 atoms): 2,406 to 3,298 s each on 4 vCPUs (AMD EPYC).", "r²SCAN relaxation of the glass in the DFT code, 6 runs (125 atoms): 117 to 375 s each on 16 vCPUs (AMD EPYC, Intel Xeon).", "levels of the glass in the DFT code, once with HSE06 and twice with dielectric-dependent PBE0, 6 runs (125 atoms): 243 to 320 s each on 16 vCPUs (AMD EPYC, Intel Xeon).", "melt and quench of the insulator on the channel with PET-MAD, 10 runs (309 atoms): 877 to 7,105 s each on 16 vCPUs (AMD EPYC, Intel Xeon).", "r²SCAN relaxation of the stack in the DFT code, 10 runs (399 atoms): 389 to 1,146 s each on 16 vCPUs (AMD EPYC, Intel Xeon)."]}